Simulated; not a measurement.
{"formula": "Cr2GeC", "space_group": "P6_3/mmc", "property": "the elastic constants, and the bulk, shear and Young's moduli", "method": {"name": "small strains, starting from the crystal as relaxed in rev-vdW-DF2", "program": "VASP 6.6.1", "run_in": "rev-vdW-DF2", "as_run": ["VASP strained the relaxed crystal, in rev-vdW-DF2."], "in_general": "The cell is strained slightly along each independent direction, its atoms are relaxed, and the elastic constants are read from the stresses, in the ground state's own method and magnetic order. The moduli are Hill's means for a dense polycrystal at 0 K. They say how a perfect crystal gives at first, and nothing of when it yields or breaks. Our DFT code, VASP or ABINIT gives the forces and stresses, and our own scripts fit the constants to them. Outside our DFT code they also relax the atoms, and they correct VASP's stress for its cutoff."}, "notes": ["VASP strained the relaxed crystal, in rev-vdW-DF2."], "values": {"bulk_modulus_in_GPa": 194, "shear_modulus_in_GPa": 90, "Young's_modulus_in_GPa": 233}, "structure": {"cell": {"a": 2.935, "c": 11.915}, "sites": [["Cr", "4f", "1/3", "2/3", 0.5861], ["Ge", "2c", "1/3", "2/3", 0.25], ["C", "2a", 0, 0, 0]], "relaxed_in": "rev-vdW-DF2", "starting_structure": "a calculated one from the Materials Project"}, "notes_on_the_results": {"notes": ["Elastic constants in GPa (atoms relaxed under strains of about 2%, x along a and y in the plane of a and b, averaged over magnetic domains): C₁₁ = 293, C₁₂ = 136, C₁₃ = 138, C₃₃ = 343, C₄₄ = 100.", "A polycrystal, by Hill's mean: bulk modulus 194 GPa, shear modulus 89.8 GPa, Young's modulus 233 GPa, Poisson's ratio 0.30."]}, "run_times": {"this_calculation": ["The learned potential PET-OMat, finite-difference Hessian to precondition DFT's relaxation, 7 runs (16 atoms): 8 to 9 s each on 4 vCPUs (Intel Xeon), summing to 59 s.", "VASP, rev-vdW-DF2 relaxation in a fixed cell for the elastic constants, 7 runs (16 atoms, 1,100 k-points, spin-polarised): from 31 min (2 steps) to 1.9 h (3 steps) on 32 vCPUs, summing to 10 h.", "Together these used 330 vCPU-hours."]}}